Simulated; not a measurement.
{"formula": "MgRh4Ir", "space_group": "C2/m", "property": "plasma frequency and Fermi velocity", "method": {"name": "r²SCAN", "program": "The DFT code and BoltzTraP2 26.3.1", "known_error": "In our tests on 28 metals, its plasma frequencies missed the measured ones by 13% in the median and were mostly too high, most of all in the magnets Fe and FeSn, at 1.7 and 2.6 times the measured."}, "notes": ["BoltzTraP2 interpolated the bands from 15322 irreducible k-points. The sums over the Fermi surface are at 300 K, without spin–orbit coupling. The plasma frequency is Drude's, unscreened. All electrons are taken to have one mean free path λ, which isn't calculated. Correlations that make electrons heavier are left out."], "structure": {"cell": {"a": 8.98, "b": 2.717, "c": 7.693, "beta": 115.23}, "sites": [["Mg", "2a", 0, 0, 0], ["Rh", "4i", 0.3317, 0, 0.1717], ["Rh", "4i", 0.3366, 0, 0.6643], ["Ir", "2c", 0, 0, 0.5]], "relaxed_in": "r²SCAN", "starting_structure": "a calculated one from the Alexandria database"}, "values": {"plasma_frequency_eV": 4.96, "rms_fermi_velocity_1e5_m_per_s": 3.16, "resistivity_times_mean_free_path_1e-16_ohm_m2": 7.25, "lowest_plasma_frequency_eV": 3.79, "highest_plasma_frequency_eV": 6.5, "resistivity_times_mean_free_path_along_best_axis_1e-16_ohm_m2": 4.7, "resistivity_times_mean_free_path_along_worst_axis_1e-16_ohm_m2": 10.3}, "ground_state": {"method": "r²SCAN", "program": "dft", "energy_above_hull_meV_per_atom": 99, "magnetic_order": "none"}, "notes_on_the_results": {"notes": ["The plasma frequency is 6.50 eV along b, 4.15 at 12° from the normal to the ab plane and 3.79 at 12° from a, with a root mean square of 4.96. On their own k-mesh, these sums have 1.33 states per eV and atom at the Fermi level.", "The resistivity times λ is 4.70 × 10⁻¹⁶ Ω m² along b, 9.58 at 7° from the normal to the bc plane and 10.3 at 7° from c, with a harmonic mean of 7.25."]}, "run_times": {"this_property": ["r²SCAN single point with band energies, 23 runs (6 atoms, 576 k-points): from 7 s (bands at 320 k-points) to 30 s (bands at 1,393 k-points) on 16 vCPUs, summing to 6.6 min.", "BoltzTraP2, band interpolation and Boltzmann transport, 3 runs (6 atoms, 9 bands): from 5 s (262 irreducible k-points) to 17 s (1,815 irreducible k-points) on 4 vCPUs (AMD EPYC), summing to 27 s.", "BoltzTraP2, band interpolation and Boltzmann transport, 2 runs (6 atoms, 9 bands): 61 s (4,730 irreducible k-points) and 13 min (15,322 irreducible k-points) on 32 vCPUs (AMD EPYC).", "Together these used 9.2 vCPU-hours."]}}